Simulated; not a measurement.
{"formula": "Cu2BeSiTe4", "space_group": "I-42m", "property": "point defect", "of": {"defect": "Be on Cu's site"}, "method": {"name": "r²SCAN+rVV10 supercell at one k-point, searched from several starting structures in PBEsol, corrected for its size, and set against HSE06's band edges", "program": "VASP 6.6.1, with our DFT code for the band edges and the permittivity, and pydefect 0.10.1 for the correction", "known_error": "This sort of defect wasn't checked systematically, but donors' levels deeper than 0.1 eV were 0.4 eV from measured ones on average, and anion vacancies' 0.6 eV; formation energies were 0.5 eV off for Schottky and Frenkel pairs, nearly all in halides, and a like calculation of neutral oxygen vacancies was 0.8 eV off."}, "notes": ["Charges from +1 to −1 were calculated, in a supercell of 48 atoms whose images lie 10.9 Å apart. There, at one mean-value k-point, away from Γ, VASP relaxed eleven defect structures with PBEsol, and then, with r²SCAN+rVV10, the best at each charge that the defect held. A relaxation stops, often at its first step in the second functional, once it is predicted to gain under 4 meV more in the first or 8 meV in the second, and that gain is counted. One that runs out of steps may have up to 50 meV left. The size correction (after Kumagai and Oba) uses a static permittivity of 11.9 to 12.0 by axis.", "Only the nearest neighbours are listed, so longer bonds may be left out.", "The remaining notes are on the crystal's structure and ground state.", "The ground state's two gaps alone don't show whether spin–orbit coupling has inverted the bands.", "r²SCAN+rVV10 puts Cu's and Ag's filled d levels too high, so such a compound's gap is typically 0.6 to 1.1 eV too narrow, and can close.", "With spin–orbit coupling a gap in r²SCAN+rVV10 is usually too narrow, unless the bands are inverted, so it needn't be nearer the real one than the gap without."], "caution": "Some of these results are doubtful; see the notes after them.", "values": {"host_band_gap_eV": 0.82, "stable_charges": [1, 0], "transition_levels": [{"charges": "+1/0", "above_valence_band_eV": 0.79, "below_conduction_band_eV": 0.03, "kind": "shallow donor"}], "formation_energy_with_fermi_level_at_valence_band_top_eV": {"+1": 0.24, "0": 1.03}, "formation_energy_with_fermi_level_in_mid_gap_eV": 0.65, "growth_for_these_energies": {"favours_the_defect": "most", "chemical_potentials_from_elements_at_0_K_eV": {"Be": -0.78, "Cu": -0.1}, "in_equilibrium_with": ["the phases into which the crystal would decompose, in its place", "solid BeTe from the Materials Project", "solid Cu₄Si from our own calculations", "solid Si₂Te₃ from our own calculations", "solid Cu₃SiTe₄ from Alexandria"]}}, "structure": {"cell": {"a": 5.786, "c": 11.838}, "sites": [["Cu", "4d", 0, 0.5, 0.25], ["Be", "2a", 0, 0, 0], ["Si", "2b", 0, 0, 0.5], ["Te", "8i", 0.244, 0.244, 0.1245]], "relaxed_in": "r²SCAN+rVV10", "starting_structure": "a calculated one, made by putting other elements into a structure from the Materials Project or the Crystallography Open Database and relaxing it with the learned potential PET-OMat"}, "ground_state": {"method": "r²SCAN+rVV10", "program": "our DFT code", "energy_above_hull_meV_per_atom": 33, "magnetic_order": "none"}, "notes_on_the_results": {"notes": ["Aligned by the mean electrostatic potential, HSE06's valence-band top lies 0.42 eV below r²SCAN+rVV10's, and its conduction-band bottom 0.08 eV above r²SCAN+rVV10's, whose gap is 0.31 eV with the supercell's settings. These values leave out spin–orbit coupling, which narrows the ground state's gap by 0.16 eV. Unless it is said below, a deep level stays put while those edges move, so its depth changes by that edge's shift.", "The level (+1/0) is shallow: no deeper state of its electron was found by a search that began in PBEsol, and a hydrogen-like model with a calculated band mass of 0.27 free-electron masses binds it by roughly 0.026 eV.", "At a charge of +1, it has 4 Te at 2.46 Å, where Cu had 4 Te at 2.53 Å.", "These energies put the crystal 33 meV per atom above its competing phases of other formulas, so it is taken as level with them, which narrows the chemical potentials' range or fixes them.", "At a charge of −1 the extra electrons spread widely from each of the search's usual starting structures that settled in PBEsol, whose conduction band lies too low. So four distorted starting structures were relaxed again at a k-point where that band lies 0.06 eV higher. None gave a settled structure with those electrons localised in the gap. A DX centre isn't ruled out.", "With the Fermi level at the valence-band top, the formation energy is 2.33 eV at a charge of −1. By these runs that charge is never stable, and in a larger cell the defect may not keep it."]}, "run_times": {"this_property": ["Our DFT code, r²SCAN single point, 2 runs (8 atoms): 6 s (75 k-points) and 17 s (200 k-points) on 4 vCPUs.", "Our DFT code, r²SCAN single point with band energies, 3 runs (8 atoms): from 8 s (5×5×5 k-mesh, bands at 4 k-points) to 18 s (147 k-points, bands at 71 k-points) on 4 vCPUs, summing to 35 s.", "Our DFT code, HSE06 single point with band energies (8 atoms, 75 k-points, bands at 3 k-points): 89 s on 16 vCPUs (AMD EPYC).", "Our DFT code, HSE06 single point (8 atoms, 75 k-points): 22 s on 16 vCPUs (AMD EPYC).", "Our DFT code, r²SCAN DFPT Γ-point phonons, permittivity and Born charges with their ground state (8 atoms, 200 k-points, further k-points of its own for the field's response): 2.7 min on 4 vCPUs (AMD EPYC 9R45).", "pydefect, finite-size charge corrections, 13 runs: 1 to 3 s each on 4 vCPUs (AMD EPYC), summing to 25 s.", "Its runs, timed or not, include those on the perfect crystal, and any on an element, but not those behind its hull of competing phases."]}}